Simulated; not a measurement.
{"material": "amorphous SiO₂/largely crystalline HfO₂ with an oxide layer of 75% In and 25% Ta", "family": "dipole layers between amorphous silica and largely crystalline hafnia", "design": {"dopant": "Ta", "codopant": "In", "share": 75}, "added_cations_1e14_per_cm2": {"In": 5.44, "Ta": 1.81}, "method": "Learned potentials made this structure. NEP89 quenched the two films, and PET-MAD relaxed them, and then, with every mass set to 25 u, melted the middle of the stack at 5000 K, held it at 3200 K for 4.5 ps, cooled it to 1400 K in 9 ps and then to 100 K, and relaxed it. r²SCAN at 500 eV (PAW, Γ point, dipole correction) then relaxed it for up to 12 steps, towards 0.12 eV/Å. Atoms tagged 0 stayed where the potentials put them, and those tagged 2 moved as one body. The undoped stacks' and crystalline oxides' values were calculated beforehand in the DFT code, with the same PAW files. A threshold shift is the vacuum step of a blank, which is the same stack with a layer of HfO₂, less this stack's.", "check_against_measurements": "This method missed its check: for six elements, differences between mean shifts were 0.32 V off, where 0.25 was allowed and predicting no change gives 0.44. That supports a large change's direction, and not its size. The other quantities are unchecked. No measured shift was compared for In.", "limits": "There is no silicon channel, gate metal or fixed charge, and the layer was put at the interface by hand. The potentials have no explicit long-range electrostatics. PET-MAD's energies favour large dipoles more than r²SCAN's do, so it probably exaggerates differences between layers. The slab's free faces can set its gap. The melt's height is fixed by an assumed volume for each oxide, which the added thickness mostly repeats.", "note": "This is one small glass. Its step scatters from glass to glass by 0.6 to 1.2 V, depending on the layer, so only the mean of many is a prediction. A state's shares are as the DFT code divides it among the atoms, and another division would give other shares.", "zero_of_the_shifts": "The blank only adds HfO₂ to HfO₂, which should shift nothing, yet its vacuum step lies 0.26 ± 0.05 V from that of the stack with no layer, for an unknown cause. So the zero of these shifts is unsure by about that much, and those from the blank were mostly more negative than the measured ones. This layer's mean shift is negative from the blank and positive from the stack with no layer, so the calculation doesn't show which way it moves a threshold.", "threshold_shift_of_all_cells_V": {"mean": -0.159, "standard_error": 0.066, "cells": 127, "mean_from_the_stack_with_no_layer": 0.106}, "r2SCAN": {"vacuum_step_hafnia_less_silica_eV": -1.522, "slab_gap_eV": 2.728, "highest_filled_state_shares": {"O": 0.78, "Si": 0.03, "Hf": 0.0, "In": 0.18, "Ta": 0.0}, "lowest_empty_state_shares": {"O": 0.49, "Si": 0.02, "Hf": 0.06, "In": 0.34, "Ta": 0.09}, "threshold_shift_V": 0.246, "largest_force_left_eV_per_angstrom": 0.112, "dopants": {"In": {"effective_coordination_number": 4.58, "oxygen_bond_angstrom": 2.201, "share_of_its_oxygens_on_Si": 0.55, "share_of_its_oxygens_on_Hf": 0.41}, "Ta": {"effective_coordination_number": 4.88, "oxygen_bond_angstrom": 1.948, "share_of_its_oxygens_on_Si": 0.36, "share_of_its_oxygens_on_Hf": 0.55}}, "Si_O_Si_bridges": 40, "oxygens_on_one_Si": 16, "O_O_bonds": 1}, "structure_from_the_learned_potentials": {"cell_angstrom": [10.5, 10.5, 29.0], "elements": "O O O O O O Si O Si Si Si O O O O O Si Si Si O O O O O O Si Si Si O O O Si O O O O Si O O O O Si O O O O Si Si O O Si Si O O Si O O O O O Si Si Si Si O O O Si O O O Si O O Hf O O Hf Hf Hf O O O Hf O O O O Hf O O O Hf O O Hf O O O O Hf O Hf O O Hf O O O O O O Hf Hf Hf O Hf Hf O O O Hf Hf O Hf O O O Hf O Hf O O O O O O O O Hf Hf O O Hf O In O O O In O Ta O O O O Ta O In In In In O O O O", "tags": "0100011001001011101011011001110111101000011011110111000011000001101010102222111211211221221221212221112212222111221111111222111212112121212222111111111111111111111111", "positions_angstrom": [[2.609, 7.785, 8.176], [9.049, 0.305, 10.427], [5.663, 5.964, 8.392], [4.306, 8.141, 6.227], [8.296, 1.01, 6.064], [7.886, 9.092, 11.852], [7.701, 0.802, 14.681], [8.242, 5.737, 7.387], [5.286, 4.387, 8.326], [9.79, 7.088, 9.289], [10.488, 8.053, 6.341], [6.395, 3.799, 7.317], [3.436, 2.974, 11.891], [2.153, 3.563, 5.607], [4.897, 3.86, 9.836], [2.118, 8.903, 10.815], [3.496, 4.111, 10.727], [8.825, 5.439, 5.901], [3.149, 8.729, 9.496], [3.838, 4.085, 7.664], [3.88, 0.848, 9.574], [3.571, 5.566, 11.412], [0.274, 1.742, 5.897], [6.434, 6.92, 13.267], [0.116, 9.816, 12.258], [6.728, 1.001, 6.394], [0.624, 3.317, 6.142], [6.596, 10.095, 11.988], [8.132, 6.977, 9.43], [1.032, 0.826, 10.318], [6.477, 1.127, 8.022], [5.456, 0.42, 9.136], [0.482, 1.994, 16.642], [6.266, 0.275, 10.524], [6.988, 4.014, 16.309], [6.797, 8.0, 7.411], [0.558, 4.067, 9.273], [1.538, 8.068, 5.823], [9.853, 0.628, 8.092], [2.889, 5.972, 6.152], [6.051, 10.086, 5.97], [3.92, 5.97, 15.261], [2.926, 10.384, 8.961], [4.785, 4.361, 5.247], [4.336, 1.709, 14.055], [2.047, 4.011, 9.934], [3.045, 1.962, 13.08], [1.49, 10.272, 11.468], [9.567, 6.902, 5.603], [10.438, 5.585, 9.514], [10.13, 1.2, 9.606], [9.359, 9.433, 11.271], [9.976, 4.324, 5.572], [4.895, 9.647, 8.292], [7.15, 6.618, 8.205], [6.222, 2.207, 5.41], [7.026, 0.632, 13.183], [4.417, 8.033, 10.202], [7.487, 4.775, 5.138], [0.604, 3.731, 7.696], [3.409, 4.463, 6.13], [5.507, 8.925, 6.973], [6.265, 3.812, 5.696], [6.424, 7.309, 14.82], [0.368, 4.425, 15.801], [0.049, 7.833, 7.993], [8.682, 2.046, 14.708], [2.859, 7.511, 6.592], [9.992, 8.144, 10.498], [9.984, 9.557, 5.992], [10.071, 2.84, 9.783], [9.77, 0.587, 6.485], [8.798, 3.572, 21.848], [1.805, 8.824, 21.855], [7.049, 10.237, 22.333], [3.549, 1.178, 23.862], [0.036, 4.673, 20.22], [3.649, 0.868, 18.388], [1.737, 3.113, 19.818], [5.3, 2.324, 23.436], [8.493, 9.908, 15.12], [1.749, 4.461, 18.216], [3.554, 8.869, 23.813], [10.35, 0.816, 18.234], [3.485, 4.731, 20.206], [1.802, 6.102, 22.045], [7.051, 6.428, 23.857], [1.602, 7.183, 18.261], [7.05, 4.987, 22.332], [1.801, 3.574, 21.851], [7.102, 9.923, 20.192], [5.303, 3.57, 21.849], [3.55, 10.236, 22.336], [7.805, 7.152, 15.772], [8.8, 8.821, 21.851], [1.944, 8.536, 16.341], [0.052, 6.428, 23.86], [5.299, 0.85, 22.047], [7.051, 1.179, 23.858], [5.455, 2.154, 18.057], [0.031, 5.949, 18.656], [3.74, 7.434, 19.63], [8.799, 2.325, 23.433], [3.552, 3.619, 23.807], [3.684, 2.267, 19.89], [1.803, 7.573, 23.437], [1.801, 0.851, 22.047], [0.05, 1.179, 23.86], [3.552, 6.426, 23.858], [6.896, 7.499, 19.094], [8.904, 4.742, 18.097], [1.735, 1.336, 18.791], [0.05, 10.238, 22.336], [3.551, 4.987, 22.331], [8.761, 8.536, 19.627], [3.257, 2.078, 16.715], [5.356, 3.523, 19.712], [3.325, 5.845, 18.469], [7.053, 4.688, 20.204], [0.069, 9.885, 19.906], [5.24, 9.39, 12.539], [5.301, 7.574, 23.433], [1.801, 2.324, 23.435], [0.05, 8.87, 23.811], [5.342, 8.683, 19.747], [3.53, 9.963, 20.245], [8.618, 2.02, 17.966], [8.8, 0.848, 22.045], [1.848, 8.686, 19.705], [5.299, 8.822, 21.848], [6.982, 0.789, 18.494], [8.533, 9.902, 18.038], [5.301, 6.099, 22.043], [2.904, 9.582, 15.122], [7.048, 8.87, 23.808], [2.614, 9.534, 17.984], [7.051, 3.621, 23.809], [7.029, 2.143, 19.996], [0.048, 3.621, 23.806], [0.05, 4.989, 22.333], [8.801, 7.574, 23.436], [8.801, 6.1, 22.045], [10.322, 2.208, 19.873], [8.673, 3.396, 19.729], [0.182, 7.775, 15.411], [7.021, 5.827, 17.492], [3.538, 4.381, 15.521], [6.416, 0.983, 15.732], [9.26, 7.422, 17.875], [4.754, 7.242, 12.087], [0.266, 9.692, 16.961], [9.266, 8.585, 16.247], [5.825, 8.702, 15.296], [10.396, 7.347, 20.107], [3.2, 6.768, 16.494], [1.875, 2.595, 14.066], [1.752, 3.151, 15.858], [5.519, 6.118, 15.579], [4.743, 10.186, 14.485], [1.555, 6.07, 12.658], [8.999, 3.386, 16.2], [5.24, 2.834, 15.949], [3.498, 6.644, 13.862], [2.513, 0.545, 12.47], [5.331, 10.053, 18.277], [5.136, 5.011, 18.216]]}, "structure_after_r2SCAN": {"cell_angstrom": [10.5, 10.5, 29.0], "elements": "O O O O O O Si O Si Si Si O O O O O Si Si Si O O O O O O Si Si Si O O O Si O O O O Si O O O O Si O O O O Si Si O O Si Si O O Si O O O O O Si Si Si Si O O O Si O O O Si O O Hf O O Hf Hf Hf O O O Hf O O O O Hf O O O Hf O O Hf O O O O Hf O Hf O O Hf O O O O O O Hf Hf Hf O Hf Hf O O O Hf Hf O Hf O O O Hf O Hf O O O O O O O O Hf Hf O O Hf O In O O O In O Ta O O O O Ta O In In In In O O O O", "tags": "0100011001001011101011011001110111101000011011110111000011000001101010102222111211211221221221212221112212222111221111111222111212112121212222111111111111111111111111", "positions_angstrom": [[2.609, 7.785, 8.176], [9.009, 0.307, 10.414], [5.663, 5.964, 8.392], [4.306, 8.141, 6.227], [8.296, 1.01, 6.064], [7.847, 9.093, 11.824], [7.592, 0.702, 14.524], [8.242, 5.737, 7.387], [5.286, 4.387, 8.326], [9.784, 7.086, 9.278], [10.488, 8.053, 6.341], [6.395, 3.799, 7.317], [3.449, 2.972, 11.851], [2.153, 3.563, 5.607], [4.891, 3.823, 9.817], [2.11, 8.917, 10.772], [3.455, 4.064, 10.65], [8.825, 5.439, 5.901], [3.131, 8.756, 9.444], [3.838, 4.085, 7.664], [3.85, 0.884, 9.492], [3.445, 5.552, 11.245], [0.274, 1.742, 5.897], [6.336, 6.802, 12.979], [0.087, 9.814, 12.232], [6.728, 1.001, 6.394], [0.624, 3.317, 6.142], [6.504, 10.027, 11.885], [8.128, 6.97, 9.431], [0.988, 0.838, 10.302], [6.477, 1.127, 8.022], [5.426, 0.44, 9.094], [0.252, 1.926, 16.353], [6.237, 0.28, 10.468], [6.754, 3.903, 15.958], [6.797, 8.0, 7.411], [0.512, 4.046, 9.263], [1.538, 8.068, 5.823], [9.853, 0.628, 8.092], [2.889, 5.972, 6.152], [6.051, 10.086, 5.97], [3.787, 5.944, 15.02], [2.888, 10.407, 8.914], [4.785, 4.361, 5.247], [4.244, 1.676, 13.992], [1.992, 3.904, 9.909], [2.96, 1.977, 13.009], [1.454, 10.268, 11.427], [9.567, 6.902, 5.603], [10.437, 5.583, 9.506], [10.084, 1.211, 9.598], [9.324, 9.435, 11.249], [9.976, 4.324, 5.572], [4.895, 9.647, 8.292], [7.15, 6.618, 8.205], [6.222, 2.207, 5.41], [6.767, 0.576, 13.11], [4.406, 8.041, 10.088], [7.487, 4.775, 5.138], [0.604, 3.731, 7.696], [3.409, 4.463, 6.13], [5.507, 8.925, 6.973], [6.265, 3.812, 5.696], [6.332, 7.212, 14.519], [0.083, 4.436, 15.633], [0.049, 7.833, 7.993], [8.573, 1.94, 14.427], [2.859, 7.511, 6.592], [9.975, 8.153, 10.48], [9.984, 9.557, 5.992], [9.993, 2.846, 9.763], [9.77, 0.587, 6.485], [8.536, 3.342, 21.456], [1.543, 8.593, 21.462], [6.787, 10.006, 21.941], [3.287, 0.947, 23.47], [-0.167, 4.454, 19.809], [3.381, 0.682, 18.038], [1.484, 2.896, 19.447], [5.038, 2.094, 23.044], [8.401, 9.794, 14.793], [1.57, 4.204, 17.782], [3.292, 8.638, 23.421], [10.106, 0.648, 17.862], [3.204, 4.518, 19.823], [1.54, 5.871, 21.653], [6.789, 6.197, 23.465], [1.371, 6.951, 17.897], [6.788, 4.756, 21.939], [1.539, 3.343, 21.458], [6.849, 9.698, 19.784], [5.041, 3.34, 21.457], [3.288, 10.006, 21.944], [7.715, 6.999, 15.405], [8.538, 8.591, 21.459], [1.791, 8.414, 15.969], [-0.21, 6.197, 23.467], [5.037, 0.619, 21.655], [6.789, 0.948, 23.465], [5.17, 1.988, 17.691], [-0.219, 5.757, 18.258], [3.502, 7.229, 19.275], [8.537, 2.094, 23.04], [3.29, 3.388, 23.415], [3.427, 2.05, 19.554], [1.541, 7.342, 23.045], [1.539, 0.62, 21.654], [-0.212, 0.948, 23.468], [3.29, 6.195, 23.466], [6.63, 7.31, 18.649], [8.612, 4.6, 17.772], [1.474, 1.095, 18.474], [-0.212, 10.008, 21.943], [3.289, 4.756, 21.939], [8.534, 8.368, 19.241], [2.963, 2.031, 16.482], [5.101, 3.302, 19.342], [3.101, 5.651, 18.115], [6.788, 4.476, 19.824], [-0.197, 9.664, 19.53], [5.133, 9.303, 12.357], [5.039, 7.343, 23.041], [1.539, 2.094, 23.043], [-0.212, 8.639, 23.418], [5.095, 8.511, 19.348], [3.29, 9.752, 19.87], [8.393, 1.88, 17.586], [8.538, 0.618, 21.653], [1.606, 8.462, 19.328], [5.037, 8.591, 21.456], [6.735, 0.606, 17.976], [8.323, 9.739, 17.642], [5.039, 5.868, 21.65], [2.789, 9.557, 14.875], [6.786, 8.639, 23.415], [2.389, 9.329, 17.658], [6.789, 3.39, 23.417], [6.77, 1.931, 19.556], [-0.214, 3.39, 23.414], [-0.212, 4.758, 21.94], [8.539, 7.343, 23.044], [8.539, 5.87, 21.653], [10.061, 1.996, 19.518], [8.409, 3.179, 19.347], [0.068, 7.643, 15.019], [6.76, 5.681, 17.172], [3.35, 4.388, 15.326], [6.412, 0.856, 15.689], [9.08, 7.286, 17.509], [4.625, 7.179, 11.909], [0.104, 9.534, 16.621], [9.133, 8.418, 15.871], [5.758, 8.611, 15.022], [10.132, 7.116, 19.74], [3.136, 6.778, 16.258], [1.76, 2.643, 13.904], [1.508, 3.166, 15.72], [5.392, 6.056, 15.297], [4.641, 10.102, 14.259], [1.371, 5.989, 12.458], [8.765, 3.328, 15.876], [5.002, 2.795, 15.703], [3.339, 6.653, 13.653], [2.488, 0.542, 12.412], [5.062, 9.88, 17.879], [4.891, 4.794, 17.85]]}, "run_times": ["melt and quench of 2 cells with the learned potential PET-MAD, 64 runs (166 atoms): 2,047 to 6,101 s each on 4 vCPUs (AMD EPYC, Intel Xeon).", "r²SCAN relaxation, 128 runs (166 atoms): 127 to 1,337 s each on 16 vCPUs (AMD EPYC, Intel Xeon).", "HSE06 single point, 4 runs (166 atoms): 655 to 1,292 s each on 16 vCPUs (AMD EPYC, Intel Xeon)."]}